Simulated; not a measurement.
{"formula": "Sc3TiFe8", "space_group": "R3m", "property": "magnetic ground state among collinear orders", "method": {"name": "r²SCAN", "program": "dft", "known_error": "On metals of V to Ni other than oxides and halides in our tests, it told rightly whether a magnet has a net moment or is an antiferromagnet in 82 of 96, made strong magnets' net moments 14% too large on average, and gave moments to 13 of 22 that have no magnetic order. Its competing phases and elements may have used any of our builds. Put on one zero, their energies agreed within 0.13 meV per atom in nine of ten, but about one magnetic run in fifty ended in another state."}, "notes": ["The moments are spins alone, and a site's is that within a sphere whose radius is about 0.4 of its atom's shortest bond.", "A label such as Sc1 counts that element's sites, in the structure's order.", "The polarisation is averaged over about 0.1 eV.", "Moments that are too large can reverse the polarisation's sign, as they do in iron.", "In our tests r²SCAN made most magnetic metals' net moments too large, a few by over half. A weak moment can be several times too large, and even a large one may not be real."], "caution": "Some of these results are doubtful; see the notes after them.", "structure": {"cell": {"a": 4.947, "c": 24.233}, "sites": [["Sc", "3a", 0, 0, 0], ["Sc", "3a", 0, 0, 0.1255], ["Sc", "3a", 0, 0, 0.5013], ["Ti", "3a", 0, 0, 0.6258], ["Fe", "3a", 0, 0, 0.313], ["Fe", "3a", 0, 0, 0.8131], ["Fe", "9b", 0.1662, 0.8338, 0.8973], ["Fe", "9b", 0.1669, 0.8331, 0.3954]], "relaxed_in": "r²SCAN", "starting_structure": "a calculated one from the Alexandria database"}, "values": {"magnetic_order": "ferrimagnetic", "kind_of_order_is_decided_in_this_method": true, "net_moment_μB_per_formula_unit": 13.54, "magnetisation_T": 0.92, "site_moments_μB": {"Sc1": -0.63, "Sc2": -0.71, "Sc3": -0.7, "Ti": -1.48, "Fe1": 2.52, "Fe2": 2.51, "Fe3": 2.52, "Fe4": 2.5}, "spin_polarisation_at_fermi_level_percent": 47, "list_of_orders": [{"order": "the ground state's order (spins opposed in none of the Fe1–Fe4 pairs at 2.46 Å, none of the Fe1–Fe3 pairs at 2.46 Å, none of the Fe2–Fe3 pairs at 2.49 Å, none of the Fe2–Fe4 pairs at 2.49 Å and all of the Fe4–Ti pairs at 2.87 Å)", "energy_meV_per_magnetic_atom": 0}, {"order": "spins opposed in none of the Fe1–Fe4 pairs at 2.46 Å, none of the Fe1–Fe3 pairs at 2.46 Å, none of the Fe2–Fe3 pairs at 2.49 Å, all of the Fe2–Fe4 pairs at 2.49 Å and all of the Fe4–Ti pairs at 2.87 Å", "energy_meV_per_magnetic_atom": 92}, {"order": "spins opposed in none of the Fe1–Fe4 pairs at 2.46 Å, none of the Fe1–Fe3 pairs at 2.46 Å, all of the Fe2–Fe3 pairs at 2.49 Å, none of the Fe2–Fe4 pairs at 2.49 Å and all of the Fe4–Ti pairs at 2.87 Å", "energy_meV_per_magnetic_atom": 98}, {"order": "spins opposed in all of the Fe1–Fe4 pairs at 2.46 Å, none of the Fe1–Fe3 pairs at 2.46 Å, none of the Fe2–Fe3 pairs at 2.49 Å, none of the Fe2–Fe4 pairs at 2.49 Å and none of the Fe4–Ti pairs at 2.87 Å (0.8 μB on Ti)", "energy_meV_per_magnetic_atom": 105}]}, "ground_state": {"method": "r²SCAN", "program": "dft", "energy_above_hull_meV_per_atom": 0}, "notes_on_the_results": {"notes": ["By their coarse meshes of k-points, the list's energies can be several meV off.", "Spins are parallel out to 2.49 Å, and opposed in all of the Fe4–Ti pairs at 2.87 Å and in all of the Fe3–Ti pairs at 2.89 Å.", "This is the lowest state found from 73 collinear starts. The list's distances and energies, per Ti or Fe atom, are from rougher runs with fewer k-points, on the structure relaxed from parallel spins. Some spins of a parallel start turned over by themselves, so there is no relaxed parallel state to compare with. The list leaves out further states, from +110 up."]}}